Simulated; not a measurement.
{"formula": "CaTeF6", "space_group": "Fm-3m", "property": "relaxed structure and formation energy", "method": {"name": "r²SCAN", "program": "our DFT code", "known_error": "On oxides and halides in our tests, it missed measured formation enthalpies by 0.07 eV per atom and volumes by 1% on average. Its competing phases and elements may have used any of our builds. Put on one zero, their energies agreed within 0.13 meV per atom in nine of ten, but about one magnetic run in fifty ended in another state."}, "notes": ["A learned potential took the relaxation's first steps, and DFT finished it. No distortion of lower symmetry was looked for, except any that an order of spins or orbitals brings, so the crystal may be unstable against one.", "The values with spin–orbit coupling rest on a further run, with no atom moved. All the others leave it out. In our tests on six compounds, our DFT code and VASP differed by 0.01 eV per atom on average in the coupling's effect on the formation energy.", "The hull is built from a list of measured and predicted phases of these elements, in the same method. Most of those were relaxed by a learned potential and then loosely by DFT, which in a few left the potential's cell as it was.", "The formation energy is relative to fcc Ca, trigonal Te and F₂ molecules.", "Our list of phases has no other structure of this formula, so none was compared.", "The gap of a halide in r²SCAN is typically 25 to 35% too narrow, by our tests.", "With spin–orbit coupling a gap in r²SCAN is usually too narrow, so it needn't be nearer the real one than the gap without."], "structure": {"cell": {"a": 8.66}, "sites": [["Ca", "4a", 0, 0, 0], ["Te", "4b", 0.5, 0.5, 0.5], ["F", "24e", 0.2602, 0, 0]], "relaxed_in": "r²SCAN", "before_relaxation": {"source": "a calculated one, made by putting other elements into a structure from the Materials Project or the Crystallography Open Database and relaxing it with the learned potential PET-OMat", "space_group": "Fm-3m", "cell": {"a": 8.731}, "sites": [["Ca", "4a", 0, 0, 0], ["Te", "4b", 0.5, 0.5, 0.5], ["F", "24e", 0.2606, 0, 0]]}}, "values": {"formation_energy_eV_per_atom": -2.882, "energy_above_hull_meV_per_atom": 105, "cohesive_energy_eV_per_atom": 4.08, "band_gap_eV": 4.87, "gap_is_direct": true, "least_direct_gap_eV": 4.87, "density_g_per_cm3": 2.88, "volume_Å3_per_atom": 20.3, "magnetic_order": "none", "formation_energy_with_spin_orbit_eV_per_atom": -2.87, "band_gap_with_spin_orbit_eV": 4.52, "least_direct_gap_with_spin_orbit_eV": 4.52, "dimensions_of_bonding": 3, "is_polar": false, "nearest_neighbours_Å": {"Te–F": 2.08, "Ca–F": 2.25}, "neighbours": {"Ca": "6 F at 2.25 Å [CaF₆ octahedron]", "Te": "6 F at 2.08 Å [TeF₆ octahedron]", "F": "1 Te at 2.08 Å and 1 Ca at 2.25 Å"}, "lowest_mixture_of_other_formulas": [{"formula": "TeF4", "space_group": "P2_12_12_1", "share_of_atoms": 0.625, "formation_energy_eV_per_atom": -2.231, "structure_is_from": "the Materials Project"}, {"formula": "CaF2", "space_group": "Fm-3m", "share_of_atoms": 0.375, "formation_energy_eV_per_atom": -4.245, "structure_is_from": "the Materials Project"}], "energy_above_that_mixture_meV_per_atom": 105}, "notes_on_the_results": {"notes": ["Through its 6 F, Ca shares corners with 6 Te. Through its 6 F, Te shares corners with 6 Ca.", "No moments survive from a start with parallel spins.", "The band gap is direct, at L."]}, "run_times": {"relaxation_and_ground_state": ["The learned potential PET-MAD, first guess at the structure, which DFT may not use (8 atoms): 12 s on 4 vCPUs (AMD EPYC).", "Our DFT code, r²SCAN single point, 3 runs (8 atoms): from 6 s (4×4×4 k-mesh) to 11 s (4×4×4 k-mesh, spin-polarised) on 4 vCPUs (AMD EPYC), summing to 25 s.", "Our DFT code, r²SCAN relaxation (8 atoms, 4×4×4 k-mesh, 4 steps): 8 s on 4 vCPUs (AMD EPYC).", "Our DFT code, r²SCAN single point with band energies, 2 runs (8 atoms, 4×4×4 k-mesh): 6 s (bands at 12 k-points) and 7 s (bands at 32 k-points) on 4 vCPUs (AMD EPYC).", "Our DFT code, r²SCAN+SOC single point with band energies (8 atoms, 4×4×4 k-mesh, bands at 7 k-points): 10 s on 4 vCPUs (AMD EPYC).", "Our DFT code, r²SCAN+SOC single point with band energies (8 atoms, 4×4×4 k-mesh, with a search for the band edges over many further k-points): 6 s on 16 vCPUs (AMD EPYC).", "Together these used 6.1 vCPU-minutes."]}}